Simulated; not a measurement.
{"formula": "Cu2MgSiS4", "space_group": "I-42m", "property": "point defect", "of": {"defect": "Mg vacancy"}, "method": {"name": "r²SCAN supercell at one k-point, searched from several starting structures in PBEsol, corrected for its size, and set against HSE06's band edges", "program": "VASP 6.6.1, with our DFT code for the band edges and the permittivity, and pydefect 0.10.1 for the correction"}, "notes": ["The remaining notes are on the crystal's structure and ground state.", "r²SCAN puts Cu's and Ag's filled d levels too high, so such a compound's gap is typically 0.6 to 1.1 eV too narrow, and can close."], "caution": "Some of these results are doubtful; see the notes after them.", "structure": {"cell": {"a": 5.391, "c": 10.228}, "sites": [["Cu", "4d", 0, 0.5, 0.25], ["Mg", "2a", 0, 0, 0], ["Si", "2b", 0, 0, 0.5], ["S", "8i", 0.2249, 0.2249, 0.3742]], "relaxed_in": "r²SCAN", "starting_structure": "a calculated one from the Open Quantum Materials Database"}, "values": {"host_band_gap_eV": 2.98, "stable_charges": [0, -1, -2], "transition_levels": [{"charges": "0/-1", "above_valence_band_eV": 0.09, "below_conduction_band_eV": 2.88, "kind": "probably a shallow acceptor"}, {"charges": "-1/-2", "above_valence_band_eV": 0.6, "below_conduction_band_eV": 2.38}], "formation_energy_with_fermi_level_at_valence_band_top_eV": {"+2": 3.38, "0": 2.75, "-1": 2.84, "-2": 3.44}, "formation_energy_with_fermi_level_in_mid_gap_eV": 0.46, "growth_for_these_energies": {"favours_the_defect": "most", "chemical_potentials_from_elements_at_0_K_eV": {"Mg": -2.5}, "in_equilibrium_with": ["elemental Cu", "solid Cu₃SiS₄ from Alexandria", "solid Mg₂SiS₄ from the Materials Project"]}, "unpaired_electrons": {"0": null, "-1": 1, "-2": 0}}, "ground_state": {"method": "r²SCAN", "program": "our DFT code", "energy_above_hull_meV_per_atom": 3, "magnetic_order": "none"}, "notes_on_the_results": {"notes": ["Charges from +2 to −2 were calculated, in a supercell of 48 atoms whose images lie 9.9 Å apart. There, at one mean-value k-point, away from Γ, VASP relaxed 21 defect structures with PBEsol, and then, with r²SCAN, the best at each charge that the defect held. A relaxation stops, often at its first step in the second functional, once it is predicted to gain under 4 meV more in the first or 8 meV in the second, and that gain is counted. One that runs out of steps may have up to 50 meV left. The size correction (after Kumagai and Oba) uses a static permittivity of 8.2.", "Aligned by the mean electrostatic potential, HSE06's valence-band top lies 0.78 eV below r²SCAN's, and its conduction-band bottom 0.07 eV above r²SCAN's, whose gap is 2.13 eV with the supercell's settings. Unless it is said below, a deep level stays put while those edges move, so its depth changes by that edge's shift.", "No positive state was found to be stable in the gap (though the crossing (+2/0) lies only 0.32 eV inside the valence band). At a charge of 0 and −1 the hole has a wide orbital made of the band's own states, so that hole's energy is counted from the valence-band top, and moves with it from r²SCAN to HSE06.", "At a charge of −2, its 4 nearest S (at first 2.46 Å away) move about 0.1 Å inwards. At a charge of −1, with one unpaired electron, its 4 nearest S (at first 2.46 Å away) move about 0.1 Å inwards. At a charge of 0, with two unpaired electrons, its 4 nearest S (at first 2.46 Å away) move about 0.15 Å inwards.", "At a charge of +2 it or the atoms near it can rearrange, but the best such structure that was found misses being stable by 0.63 eV where it comes nearest: one S atom nearby moves 2.9 Å, into the empty site, and then has 2 S at 2.08 to 2.37 Å.", "These energies put the crystal 3 meV per atom above its competing phases of other formulas, which is within the functional's error, so it is taken as level with them, which narrows the chemical potentials' range or fixes them.", "The following capture's numbers are only for information, and aren't settled, since a carrier has a wide orbital, which so small a cell confines. At a charge of −1 the defect can capture an electron from the conduction-band bottom, which frees 2.38 eV. The atoms then move, by 0.4 amu^½ Å in mass-weighted distance, and give 0.09 eV to phonons, so the emission peaks at 2.29 eV. Of that relaxation, 0.07 eV is the correction for the cell's size, mostly for the ions' polarisation beyond it. The motion and its forces are only those within the cell. They relax too little within the cell for the phonons' energy to be told from noise, but by a classical estimate the band is 0.16 eV wide at half its height at 300 K. As it came, that energy is 41 meV, for a Huang–Rhys factor of 2.2, which is only for information. The two states' parabolas cross 14.4 eV up, which is the classical barrier to capture without light. Any error in HSE06's gap passes into these energies.", "At a charge of 0 at least one starting structure didn't settle, or rearranged the whole cell, and is left out. At a charge of 0 or above, the vacancy's holes can bond the anions around it in many ways. So further starting structures brought those anions together, or moved one towards the empty site. The most promising new structures, if any, were also relaxed in r²SCAN, and count where it finds them clearly lower. A still lower one isn't ruled out. The spin isn't settled, since with no unpaired electrons the charge of 0 lies only about 0.02 eV higher than with two.", "With the Fermi level at the valence-band top, the formation energy is 4.06 eV at a charge of +1. By these runs that charge is never stable, and in a larger cell the defect may not keep it.", "With the Fermi level less than 1.26 eV below the conduction-band bottom its energy is below zero, so it would form until it had pushed the Fermi level back.", "The level (0/−1) is probably shallow, since nearly all of its depth is the correction for the cell's size. Each charge's spin was chosen at a k-point that splits degenerate levels, and in PBEsol unless another came close there, so a higher one may be the true one. Only the nearest neighbours are listed, so longer bonds may be left out. HSE06 often makes so wide a gap too narrow, by a few tenths of an eV or, in the widest, by over 2 eV, so levels may lie further from one edge or both than is given, and one just inside the true gap may be missed. The edges' error also passes into the formation energies of charged states, and of those with a shallow or localised carrier."], "on_the_method": {"known_error": "This sort of defect wasn't checked systematically, but donors' levels deeper than 0.1 eV were 0.4 eV from measured ones on average, and anion vacancies' 0.6 eV; formation energies were 0.5 eV off for Schottky and Frenkel pairs, nearly all in halides, and a like calculation of neutral oxygen vacancies was 0.8 eV off."}}, "run_times": {"this_property": ["Our DFT code, r²SCAN single point (8 atoms, 75 k-points): 7 s on 4 vCPUs (Intel Xeon).", "Our DFT code, HSE06 single point with band energies (8 atoms, 75 k-points, bands at 4 k-points): 22 s on 16 vCPUs (Intel Xeon).", "Our DFT code, r²SCAN single point with band energies (8 atoms, 147 k-points, bands at 4 k-points): 7 s on 4 vCPUs (Intel Xeon).", "Our DFT code, r²SCAN DFPT Γ-point phonons, permittivity and Born charges with their ground state (8 atoms, 5×5×5 k-mesh, further k-points of its own for the field's response): 21 s on 16 vCPUs (AMD EPYC).", "pydefect, finite-size charge corrections, 19 runs: 2 to 3 s each on 4 vCPUs (AMD EPYC), summing to 46 s.", "Its runs, timed or not, include those on the perfect crystal, and any on an element, but not those behind its hull of competing phases."]}}